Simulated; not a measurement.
{"formula": "Hg2SnBr2", "space_group": "R-3m", "property": "Bader charges", "method": {"name": "r²SCAN+rVV10, with Bader's analysis of the density", "program": "our DFT code", "known_error": "In our tests on over 100 crystals, our DFT code's and VASP's mean charges of an element differed by 0.01 e in the median, and by about 0.3 e at most, in perchlorates, where our DFT code's match a calculation with all the electrons."}, "notes": ["A Bader charge is not an oxidation state: in a salt it's usually smaller, and in an alloy it also counts how the atoms share the space.", "Our own script averages the atoms' charges, and gives any maximum of the density on a bond between two like atoms of a non-metal or metalloid to those atoms.", "The values leave out spin–orbit coupling.", "The remaining notes are on the crystal's structure and ground state.", "The gap in r²SCAN+rVV10 is typically 20 to 30% too narrow, by our tests."], "structure": {"cell": {"a": 4.178, "c": 33.563}, "sites": [["Hg", "6c", 0, 0, 0.1364], ["Sn", "3a", 0, 0, 0], ["Br", "6c", 0, 0, 0.3856]], "relaxed_in": "r²SCAN+rVV10", "starting_structure": "a calculated one from the Alexandria database"}, "values": {"mean_charges_e": {"Hg": 0.02, "Sn": 1.15, "Br": -0.59}, "mean_basin_volumes_Å3": {"Hg": 37.2, "Sn": 23.1, "Br": 35.9}}, "ground_state": {"method": "r²SCAN+rVV10", "program": "our DFT code", "energy_above_hull_meV_per_atom": 135, "magnetic_order": "none"}, "run_times": {"this_property": ["Our DFT code, r²SCAN+rVV10 single point with Bader charges (5 atoms, 338 k-points): 22 s on 4 vCPUs (Intel Xeon)."]}}